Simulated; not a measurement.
{"formula": "CaCo2(P2O7)2", "space_group": "P1", "property": "refractive index and optical absorption", "method": {"name": "r²SCAN+U by independent particles, moved to HSE06's gap, without excitons, local fields, phonons or spin–orbit coupling", "program": "dft", "known_error": "We have no test on magnets, and in our tests on 54 other crystals with direct gaps over 1.2 eV, it missed the refractive index measured below the gap by 3% on average."}, "notes": ["The onsets share the error of HSE06's gap. In our tests on 44 magnetic insulators of 3d metals, HSE06 missed the measured gap, mostly an edge of absorption, by 0.7 eV on average, and was usually too wide.", "The remaining notes are on the crystal's structure and ground state.", "In our tests on oxides, the gap in r²SCAN with a U missed measured ones by 0.5 eV on average, and was about as often too wide as too narrow.", "r²SCAN+U can choose the wrong magnetic order, or give one to a crystal that really has none."], "caution": "Some of these results are doubtful; see the notes after them.", "structure": {"cell": {"a": 6.343, "b": 6.25, "c": 6.965, "alpha": 65.37, "beta": 86.14, "gamma": 81.7}, "sites": [["Ca", "1a", -0.0024, 0.0051, -0.005], ["Co", "1a", 0.1528, 0.2802, 0.3055], ["Co", "1a", 0.4518, 0.4329, 0.876], ["P", "1a", 0.2063, 0.6966, 0.4379], ["P", "1a", 0.4184, 0.0103, 0.7303], ["P", "1a", 0.6737, 0.1429, 0.3217], ["P", "1a", 0.9377, 0.563, 0.837], ["O", "1a", 0.0106, 0.6703, 0.597], ["O", "1a", 0.1343, 0.3934, 0.9643], ["O", "1a", 0.1513, 0.597, 0.2827], ["O", "1a", 0.2066, 0.1391, 0.6197], ["O", "1a", 0.201, 0.9625, 0.3012], ["O", "1a", 0.3975, 0.7501, 0.8667], ["O", "1a", 0.406, 0.5758, 0.5629], ["O", "1a", 0.4729, 0.3049, 0.2033], ["O", "1a", 0.4756, 0.1245, 0.8719], ["O", "1a", 0.5978, 0.02, 0.5626], ["O", "1a", 0.7491, 0.9543, 0.2473], ["O", "1a", 0.773, 0.4013, 0.8526], ["O", "1a", 0.8493, 0.2846, 0.3255], ["O", "1a", 0.866, 0.7602, 0.8999]], "relaxed_in": "r²SCAN+U (U = 2.3 eV on Co)", "starting_structure": "a calculated one from the Alexandria database"}, "values": {"refractive_index_at_long_wavelengths": 1.86, "electronic_permittivity": 3.46, "refractive_index_at_589_nm": 2.02, "refractive_index_at_589_nm_by_polarisation": {"at 28° from c": 1.84, "at 41° from a": 2.02, "at 29° from b": 2.2}, "birefringence_at_long_wavelengths": 0.205, "birefringence_at_589_nm": 0.366, "abbe_number": null, "onset_of_direct_absorption_at_1_per_μm_eV": 2.51, "onset_above_band_gap_eV": 0.0, "onset_of_direct_absorption_at_10_per_μm_eV": 2.56, "direct_absorption_at_589_nm_per_μm": 0, "efficiency_of_an_ideal_solar_cell_0.5_μm_thick_by_direct_absorption_percent": 12.3}, "ground_state": {"method": "r²SCAN+U", "program": "dft", "energy_above_hull_meV_per_atom": 49, "magnetic_order": "antiferromagnetic", "kind_of_order_is_decided_in_this_method": false}, "notes_on_the_results": {"notes": ["Every transition is moved up by 1.28 eV, which makes the least direct gap 2.51 eV, as in HSE06. That is also its band gap.", "The transition across r²SCAN+U's least direct gap is weak: its Kane energy 2|p|²/m is 0.04 eV, as a mean over polarisations. No transition at that point up to 3.0 eV higher has a mean Kane energy of 1 eV. But absorption is strong just above that gap, so the transition across the least direct gap doesn't describe the edge.", "The polarisations' onsets lie close together: their spread, from where one reaches 1 per μm to where all do, is 0.02 eV.", "Up to 10 eV, the mean ε₂, smoothed by 0.1 eV, has peaks of 2.0 at 2.6 eV, 2.0 at 3.4 eV, 1.6 at 4.4 eV and 1.4 at 5.0 eV.", "The mean index rises by 0.6083 from 656 to 486 nm, for an Abbe number of 1.7, which doesn't count, since the crystal absorbs at or near those wavelengths.", "Sunlight (AM1.5G) offers 6.1 mA/cm² above the band gap of 2.51 eV, of which a film 500 nm thick on a mirror, with no reflection at its front, absorbs 6.1. With only the radiative loss of a perfect absorber with that gap, a film's efficiency would be 12.3%. That is as uncertain as the absorption near the edge.", "The shift exceeds the gap that it corrects, so the strength of the absorption near the edge is uncertain. Where that absorption is strong, the index is uncertain too, even at long wavelengths. In a magnet one shift for all transitions is crude, and those within an ion's own shell, which colour many such crystals, are missing."]}, "run_times": {"this_property": ["HSE06 single point with band energies (42 atoms, 18 k-points, bands at 7 k-points, spin-polarised): 3.3 min on 16 vCPUs (AMD EPYC).", "r²SCAN+U single point with independent-particle optics (42 atoms, 90 k-points, 45-point k-mesh for the optics, 291 bands, k·p interpolation between the k-points, spin-polarised): 4.6 min on 16 vCPUs (AMD EPYC).", "r²SCAN+U single point with independent-particle optics (42 atoms, 90 k-points, 1 k-point for the optics, 82 empty bands, spin-polarised): 4.5 min on 16 vCPUs (AMD EPYC).", "Together these used 3.3 vCPU-hours."]}}